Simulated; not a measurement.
{"formula": "BaAu4Sn12", "space_group": "Im-3", "property": "Bader charges", "method": {"name": "r²SCAN, with Bader's analysis of the density", "program": "our DFT code", "known_error": "In our tests on over 100 crystals, our DFT code's and VASP's mean charges of an element differed by 0.01 e in the median, and by about 0.3 e at most, in perchlorates, where our DFT code's match a calculation with all the electrons."}, "notes": ["A Bader charge is not an oxidation state: in a salt it's usually smaller, and in an alloy it also counts how the atoms share the space.", "Our own script averages the atoms' charges, and gives any maximum of the density on a bond between two like atoms of a non-metal or metalloid to those atoms.", "Electrons between the atoms, as in an electride, count as an atom's unless the density has a maximum there.", "The values leave out spin–orbit coupling."], "values": {"mean_charges_e": {"Ba": 1.28, "Au": -1.02, "Sn": 0.23}, "mean_basin_volumes_Å3": {"Ba": 28.4, "Au": 26.3, "Sn": 26.5}}, "structure": {"cell": {"a": 9.666}, "sites": [["Ba", "2a", 0, 0, 0], ["Au", "8c", 0.25, 0.25, 0.25], ["Sn", "24g", 0, 0.1553, 0.3512]], "relaxed_in": "r²SCAN", "starting_structure": "a calculated one from the Open Quantum Materials Database"}, "ground_state": {"method": "r²SCAN", "program": "our DFT code", "energy_above_hull_meV_per_atom": 0, "magnetic_order": "none"}, "run_times": {"this_property": ["Our DFT code, r²SCAN single point with Bader charges (17 atoms, 6×6×6 k-mesh): 36 s on 4 vCPUs (AMD EPYC)."]}}